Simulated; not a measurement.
{"formula": "CaMg2Pt", "space_group": "Cmcm", "property": "Bader charges", "method": {"name": "r²SCAN, with Bader's analysis of the density", "program": "our DFT code", "known_error": "In our tests on over 100 crystals, our DFT code's and VASP's mean charges of an element differed by 0.01 e in the median, and by about 0.3 e at most, in perchlorates, where our DFT code's match a calculation with all the electrons."}, "notes": ["A Bader charge is not an oxidation state: in a salt it's usually smaller, and in an alloy it also counts how the atoms share the space.", "Our own script averages the atoms' charges, and gives any maximum of the density on a bond between two like atoms of a non-metal or metalloid to those atoms.", "Electrons between the atoms, as in an electride, count as an atom's unless the density has a maximum there.", "The values leave out spin–orbit coupling."], "structure": {"cell": {"a": 4.258, "b": 10.55, "c": 8.072}, "sites": [["Ca", "4c", 0, 0.0564, 0.25], ["Mg", "8f", 0, 0.3404, 0.0591], ["Pt", "4c", 0, 0.768, 0.25]], "relaxed_in": "r²SCAN", "starting_structure": "a calculated one from the Open Quantum Materials Database"}, "values": {"mean_charges_e": {"Ca": 1.34, "Mg": 1.09, "Pt": -3.53}, "mean_basin_volumes_Å3": {"Ca": 15.6, "Mg": 12.8, "Pt": 49.4}}, "ground_state": {"method": "r²SCAN", "program": "our DFT code", "energy_above_hull_meV_per_atom": 0, "magnetic_order": "none"}, "run_times": {"this_property": ["Our DFT code, r²SCAN single point with Bader charges (8 atoms, 480 k-points): 34 s on 4 vCPUs (Intel Xeon)."]}}